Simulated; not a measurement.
{"formula": "YMgNi10", "space_group": "Pmmm", "property": "relaxed structure and formation energy", "method": {"name": "r²SCAN", "program": "dft", "known_error": "On magnetic metals in our tests, it missed measured formation enthalpies by 0.08 eV per atom and volumes by 2% on average. Its competing phases and elements may have used any of our builds. Put on one zero, their energies agreed within 0.13 meV per atom in nine of ten, but about one magnetic run in fifty ended in another state."}, "notes": ["A learned potential took the relaxation's first steps, and DFT finished it. No distortion of lower symmetry was looked for, except any that an order of spins or orbitals brings, so the crystal may be unstable against one.", "The hull is built from a list of measured and predicted phases of these elements, in the same method. Most of those were relaxed by a learned potential and then loosely by DFT, which in a few left the potential's cell as it was.", "In our tests the cohesive energies of 22 transition metals missed by 0.4 eV per atom on average, and a compound carries its elements' errors in proportion.", "The states at the Fermi level are averaged over about 0.1 eV.", "A label such as Ni1 counts that element's sites, in the structure's order.", "The formation energy is relative to hcp Y (ferromagnetic in r²SCAN, unlike the real metal; the moments lower that metal by about 40 meV per Y atom), hcp Mg and ferromagnetic fcc Ni.", "Our list of phases has no other structure of this formula, so none was compared.", "r²SCAN can give a metal moments that are too large, or that the real one lacks, and can choose the wrong order."], "values": {"formation_energy_eV_per_atom": -0.134, "energy_above_hull_meV_per_atom": 55, "cohesive_energy_eV_per_atom": 4.5, "band_gap_eV": 0.0, "states_at_fermi_level_per_eV_per_atom": 0.79, "unenhanced_sommerfeld_coefficient_mJ_per_K2_per_mol_of_atoms": 1.86, "density_g_per_cm3": 7.54, "volume_Å3_per_atom": 12.85, "magnetic_order": "ferromagnetic", "kind_of_order_is_decided_in_this_method": true, "net_moment_μB_per_formula_unit": 4.62, "dimensions_of_bonding": 3, "is_polar": false, "nearest_neighbours_Å": {"Ni–Ni": 2.36, "Mg–Ni": 2.66, "Y–Ni": 2.79}, "neighbours": {"Y": "18 Ni at 2.79 to 3.10 Å", "Mg": "18 Ni (6 at 2.66 to 2.72 and 12 at 3.07 to 3.08 Å)", "Ni1": "8 Ni at 2.36 Å and 4 Mg at 3.08 Å [distorted icosahedron]", "Ni2": "8 Ni (4 at 2.40 and 4 at 2.45 Å) and 4 Y at 3.08 Å [icosahedron]", "Ni3": "9 Ni at 2.36 to 2.74 Å, 2 Mg at 2.72 Å and 1 Y at 2.82 Å", "Ni4": "9 Ni at 2.38 to 2.93 Å, 1 Mg at 2.66 Å and 2 Y at 2.79 Å", "Ni5": "8 Ni at 2.36 to 2.41 Å, 2 Mg at 3.07 Å and 2 Y at 3.10 Å [distorted icosahedron]"}, "shortest_distances_of_other_pairs_Å": {"Y–Y": 3.93, "Mg–Mg": 3.93}, "lowest_mixture_of_other_formulas": [{"formula": "YMg2Ni9", "space_group": "R-3m", "share_of_atoms": 0.5, "formation_energy_eV_per_atom": -0.232, "structure_is_by_analogy": true}, {"formula": "YNi5", "space_group": "P6/mmm", "share_of_atoms": 0.25, "formation_energy_eV_per_atom": -0.292, "structure_is_from": "the Materials Project"}, {"formula": "Ni", "share_of_atoms": 0.25}], "energy_above_that_mixture_meV_per_atom": 55}, "structure": {"cell": {"a": 3.926, "b": 4.759, "c": 8.252}, "sites": [["Y", "1a", 0, 0, 0], ["Mg", "1g", 0, 0.5, 0.5], ["Ni", "1d", 0.5, 0, 0.5], ["Ni", "1f", 0.5, 0.5, 0], ["Ni", "2q", 0, 0, 0.3412], ["Ni", "2r", 0, 0.5, 0.1774], ["Ni", "4v", 0.5, 0.2509, 0.253]], "relaxed_in": "r²SCAN", "before_relaxation": {"source": "a calculated one from the Alexandria database", "space_group": "Pmmm", "cell": {"a": 3.98, "b": 4.802, "c": 8.314}, "sites": [["Y", "1a", 0, 0, 0], ["Mg", "1g", 0, 0.5, 0.5], ["Ni", "1d", 0.5, 0, 0.5], ["Ni", "1f", 0.5, 0.5, 0], ["Ni", "2q", 0, 0, 0.3408], ["Ni", "2r", 0, 0.5, 0.1773], ["Ni", "4v", 0.5, 0.2506, 0.2528]]}}, "run_times": {"relaxation_and_ground_state": ["The learned potential PET-OMat, first guess at the structure, which DFT may not use (12 atoms): 11 s on 4 vCPUs (AMD EPYC).", "r²SCAN single point, 3 runs (12 atoms): from 26 s (72 k-points, spin-polarised) to 39 s (576 k-points) on 4 vCPUs (Intel Xeon), summing to 92 s.", "r²SCAN single point, 11 runs (12 atoms, spin-polarised): from 7 s (280 k-points, light settings) to 14 s (576 k-points) on 16 vCPUs, summing to 1.8 min.", "r²SCAN relaxation, 2 runs (12 atoms, 252 k-points): 20 s (6 steps) and 33 s (spin-polarised, 5 steps) on 16 vCPUs (Intel Xeon).", "r²SCAN single point with band energies (12 atoms, 576 k-points, bands at 254 k-points, spin-polarised): 19 s on 16 vCPUs (AMD EPYC).", "Together these used 55 vCPU-minutes."]}}